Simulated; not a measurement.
{"formula": "CaMg2Au4Al", "space_group": "R-3m", "property": "optical response and colour of a metal", "method": {"name": "r²SCAN", "program": "dft", "known_error": "In our tests on 21 metals, its reflectance near 633 nm missed the measured one by 4 percentage points in the median, but by 19 to 28 in copper, TiN and AuAl₂, and in an earlier test by 38 in VN."}, "notes": ["The spectrum is that of independent particles, without local fields or spin–orbit coupling. The free electrons' damping isn't calculated, but taken as 0.1 eV. The transitions between bands are smeared by 0.1 eV, and their lifetimes, which would smooth peaks and dips, are left out.", "A reflectance is a flat surface's at normal incidence, and the colour is that of its mirror reflection in daylight. They and ε are means over polarisations. The film is free-standing and has that mean ε, and the sunlight is AM1.5G. The sphere is far smaller than the wavelength, and a value for a range is a mean over photon energy. The dip is the lowest clear local minimum from 390 to 750 nm, and its place is only rough.", "r²SCAN puts the filled d bands of Au too high, so any transitions from them begin too low, in a true metal by some tenths of an eV.", "The lowest plasmon is taken as the first energy at which ε₁ rises through zero with an ε₂ under 2, or under 5 if that zero is sharp. The strongest peak of energy loss can lie far higher."], "structure": {"cell": {"a": 4.56, "c": 25.584}, "sites": [["Ca", "3a", 0, 0, 0], ["Mg", "6c", 0, 0, 0.2428], ["Au", "6c", 0, 0, 0.1327], ["Au", "6c", 0, 0, 0.3976], ["Al", "3b", 0, 0, 0.5]], "relaxed_in": "r²SCAN", "starting_structure": "a calculated one from the Alexandria database"}, "values": {"unscreened_plasma_energy_of_free_electrons_eV": 6.04, "least_unscreened_plasma_energy_over_polarisations_eV": 5.65, "polarisation_of_plasmon_and_onset": "along c", "lowest_plasmon_eV": 4.63, "interband_onset_eV": null, "width_of_clear_window_above_plasmon_eV": 0.0, "reflectance_percent": {"450 nm": 71, "550 nm": 66, "633 nm": 69, "650 nm": 70}, "permittivity_at_633_nm": {"ε1": -13, "ε2": 17}, "dip_in_reflectance": {"wavelength_nm": 550, "reflectance_percent": 66}, "interband_ε2": {"0.5 eV": 54, "0.75 eV": 55, "1 eV": 44, "1.25 eV": 37, "1.5 eV": 25, "2 eV": 16, "3 eV": 7.8, "5 eV": 3.4}, "plasmonic_quality_−ε1/ε2_at_633_nm": 0.76, "colour_CIELAB": {"L*": 85, "a*": 2, "b*": -4, "C*": 4}, "sunlight_absorbed_by_an_opaque_piece_percent": 26, "daylight_through_a_10_nm_film_percent": 23, "width_of_hyperbolic_range_eV": 0.0, "absorption_of_a_small_sphere_in_water_um2_per_um3": {"400 to 700 nm": 14, "700 to 1350 nm": 3.3}, "mean_interband_ε2_from_800_to_2500_nm": 44}, "ground_state": {"method": "r²SCAN", "program": "dft", "energy_above_hull_meV_per_atom": 79, "magnetic_order": "none"}, "notes_on_the_results": {"notes": ["The free electrons' plasma energy is 6.04 eV (6.2 across c and 5.6 along c). The plasmon is given for light polarised along c, since no other principal axis has a lower one. With the transitions between bands, the lowest plasmon lies at 4.63 eV, where that polarisation's ε₁ rises through zero and ε₂, with the free electrons' part, is 2.2. With such a loss a zero counts only if its width is under a fifth of its energy, and this one's width is 0.77 eV. By axis, the lowest plasmons are: none under 8 eV across c and 4.63 eV along c.", "Up to 8 eV, the mean ε₂ of the transitions between bands has local peaks of 65 at 0.6 eV and 4.3 at 5.7 eV. For light polarised along c, the ε₂ of the transitions between bands is already over 1 at 0.3 eV, the lowest energy that is looked at, so no onset is given. It is over 1 at the plasmon, so no clear window, in which it would stay under 1, opens there.", "Between 0.5 and 5 eV, a small sphere of it in water absorbs with its most prominent peak at 4.16 eV, where its cross-section for each volume is 167 μm² per μm³ and ε is −2.4 + 2.0i for the polarisation that absorbs most. The sphere's plasmon needs ε₁ near −3.5 and a small ε₂.", "From 4.64 eV to 5.36 eV, ε₁ is negative for one polarisation and positive for another. But to count as hyperbolic it has to be larger in size than ε₂ in both, and no such range is 0.05 eV wide. Within that stretch it comes nearest at 4.77 eV, where ε is −0.68 + 2.8i across c and 0.67 + 2.8i along c."]}, "run_times": {"this_property": ["r²SCAN single point with independent-particle optics (8 atoms, 400 k-points, 106 bands, k·p interpolation between the k-points): 2.1 min on 4 vCPUs (Intel Xeon)."]}}